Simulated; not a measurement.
{"formula": "Sr2CuSbP", "space_group": "Cmc2_1", "property": "relaxed structure and formation energy", "method": {"name": "r²SCAN+rVV10", "program": "dft"}, "notes": ["A learned potential took the relaxation's first steps, and DFT finished it. No distortion of lower symmetry was looked for, except any that an order of spins or orbitals brings, so the crystal may be unstable against one.", "The values with spin–orbit coupling rest on a further run, with no atom moved. All the others leave it out.", "The hull is built from a list of measured and predicted phases of these elements, in the same method. Most of those were relaxed by a learned potential and then loosely by DFT, which in a few left the potential's cell as it was.", "In our tests the cohesive energies of 22 transition metals missed by 0.4 eV per atom on average, and a compound carries its elements' errors in proportion.", "The states at the Fermi level are averaged over about 0.1 eV.", "A label such as Sr1 counts that element's sites, in the structure's order.", "Our list of phases has no other structure of this formula, so none was compared."], "values": {"formation_energy_eV_per_atom": -0.95, "energy_above_hull_meV_per_atom": 93, "cohesive_energy_eV_per_atom": 3.82, "band_gap_eV": 0.0, "states_at_fermi_level_per_eV_per_atom": 0.36, "unenhanced_sommerfeld_coefficient_mJ_per_K2_per_mol_of_atoms": 0.85, "density_g_per_cm3": 4.77, "volume_Å3_per_atom": 27.25, "magnetic_order": "none", "formation_energy_with_spin_orbit_eV_per_atom": -0.952, "band_gap_with_spin_orbit_eV": 0.0, "states_at_fermi_level_with_spin_orbit_per_eV_per_atom": 0.36, "dimensions_of_bonding": 3, "is_polar": true, "nearest_neighbours_Å": {"Cu–P": 2.25, "Cu–Sb": 2.57, "Sr–P": 3.03}, "neighbours": {"Sr1": "2 P at 3.03 and 3.19 Å, 2 Cu at 3.28 Å and 4 Sb (2 at 3.41 and 2 at 3.44 Å)", "Sr2": "3 P at 3.11 Å, 3 Cu (1 at 3.21 and 2 at 3.32 Å) and 3 Sb at 3.48 Å", "Cu": "2 P at 2.25 Å (128° apart) and 1 Sb at 2.57 Å", "Sb": "1 Cu at 2.57 Å and 7 Sr (2 at 3.41, 2 at 3.44 and 3 at 3.48 Å)", "P": "2 Cu at 2.25 Å (128° apart) and 5 Sr (1 at 3.03, 3 at 3.11 and 1 at 3.19 Å)"}, "shortest_distances_of_other_pairs_Å": {"Sr–Sr": 3.92}, "lowest_mixture_of_other_formulas": [{"formula": "SrCuP", "space_group": "P6_3/mmc", "share_of_atoms": 0.6, "formation_energy_eV_per_atom": -0.964, "structure_is_from": "the Materials Project"}, {"formula": "SrSb", "space_group": "P-62m", "share_of_atoms": 0.4, "formation_energy_eV_per_atom": -1.161, "structure_is_by_analogy": true}], "energy_above_that_mixture_meV_per_atom": 93}, "structure": {"cell": {"a": 4.045, "b": 17.319, "c": 7.779}, "sites": [["Sr", "4a", 0, 0.0133, 0], ["Sr", "4a", 0, 0.2595, 0.4329], ["Cu", "4a", 0, 0.3718, 0.1046], ["Sb", "4a", 0, 0.3882, 0.7762], ["P", "4a", 0, 0.1393, 0.7297]], "relaxed_in": "r²SCAN+rVV10", "before_relaxation": {"source": "a calculated one from the Open Quantum Materials Database", "space_group": "Cmc2_1", "cell": {"a": 4.101, "b": 17.351, "c": 7.822}, "sites": [["Sr", "4a", 0, 0.013, 0], ["Sr", "4a", 0, 0.259, 0.4333], ["Cu", "4a", 0, 0.3719, 0.1072], ["Sb", "4a", 0, 0.3885, 0.7755], ["P", "4a", 0, 0.1395, 0.7297]]}}, "notes_on_the_results": {"notes": ["Through its 2 P, Sr1 shares corners with 8 Sr (Sr–P–Sr 78 to 176°). Through its 3 P, Sr2 shares corners with 12 Sr (Sr–P–Sr 81 to 176°). That count leaves out Cu and Sb.", "The formation energy is relative to fcc Sr (ferromagnetic in r²SCAN+rVV10, unlike the real metal; the moments lower that metal by about 8 meV per Sr atom), fcc Cu, rhombohedral Sb and black P (measured enthalpies usually start from red P or else from white P, which lies higher).", "No lower state came from starting with parallel or opposed spins."], "on_the_method": {"known_error": "On compounds with a large volume per atom in our tests, it missed measured formation enthalpies by 0.06 eV per atom and volumes by 1.7% on average. Its competing phases and elements may have used any of our builds. Put on one zero, their energies agreed within 0.13 meV per atom in nine of ten, but about one magnetic run in fifty ended in another state."}}, "run_times": {"relaxation_and_ground_state": ["The learned potential PET-MAD, first guess at the structure, which DFT may not use (10 atoms): 13 s on 4 vCPUs (AMD EPYC).", "r²SCAN+rVV10 single point, 2 runs (10 atoms): 15 s (120 k-points, light settings) and 52 s (40 k-points, spin-polarised) on 4 vCPUs.", "r²SCAN+rVV10 single point, 8 runs: from 7 s (10 atoms, 120 k-points, spin-polarised, light settings) to 57 s (20 atoms, 60 k-points, spin-polarised, light settings) on 16 vCPUs, summing to 2.5 min.", "r²SCAN+rVV10 relaxation, 2 runs (10 atoms, 5 steps): 15 s (160 k-points) and 29 s (360 k-points) on 16 vCPUs (AMD EPYC).", "r²SCAN+rVV10 single point with band energies (10 atoms, 200 k-points, bands at 175 k-points): 21 s on 16 vCPUs (AMD EPYC).", "r²SCAN+rVV10 single point with density of states (10 atoms, 80 k-points, 640-point k-mesh for the density of states): 18 s on 16 vCPUs (AMD EPYC).", "r²SCAN+rVV10+SOC single point with density of states (10 atoms, 80 k-points, 640-point k-mesh for the density of states): 46 s on 16 vCPUs (AMD EPYC).", "Together these used 80 vCPU-minutes."]}}